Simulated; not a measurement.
{"formula": "ZnGeF6", "space_group": "R-3", "property": "Seebeck coefficient against doping and temperature", "of": {"carriers": "holes"}, "method": {"name": "Boltzmann equation at a constant relaxation time, on HSE06's bands with spin–orbit coupling, as our own script fitted them to its levels and r²SCAN's", "program": "The DFT code and BoltzTraP2 26.3.1", "known_error": "In our only tests with gaps over 1 eV in r²SCAN, on three oxides and TiCoSb, whose gaps reach 2.2 eV, it fell short of all 14 measured coefficients, typically by a third."}, "notes": ["BoltzTraP2 interpolated the bands from 276 k-points that symmetry leaves distinct, and misses further points near the edges by about 1 meV.", "Each mass is that of one parabolic band with as many holes and the same conductivity or Seebeck coefficient.", "The values without an axis are for grains of all orientations side by side.", "While one sign of carrier conducts, the coefficient depends on how the relaxation time changes with energy, and not on its length. The second set of values has scattering in proportion to the density of states, which in doped crystals missed measurements by more, nearly always falling short, and sometimes had the wrong sign.", "Doping only moves the Fermi level in the static crystal's bands, which is crude at 10²¹ per cm³. Phonon drag and polarons are left out, and whether the crystal can be so doped or so heated isn't calculated.", "The remaining notes are on the crystal's structure and ground state.", "The gap of a halide in r²SCAN is typically 25 to 35% too narrow, by our tests."], "caution": "Some of these results are doubtful; see the notes after them.", "values": {"net_doping_per_cm3": [1e+18, 1e+19, 1e+20, 1e+21], "seebeck_coefficient_microvolt_per_K": {"300 K": [847, 649, 451, 257], "600 K": [902, 704, 505, 307], "900 K": [919, 721, 522, 323]}, "seebeck_coefficient_with_scattering_by_density_of_states_microvolt_per_K": {"300 K": [764, 566, 369, 188], "600 K": [880, 682, 484, 290], "900 K": [919, 721, 523, 325]}, "seebeck_coefficient_by_axis_microvolt_per_K": {"a": {"300 K": [845, 647, 449, 255], "600 K": [901, 702, 504, 306], "900 K": [919, 721, 522, 323]}, "c": {"300 K": [850, 652, 454, 260], "600 K": [904, 706, 507, 309], "900 K": [920, 721, 523, 324]}}, "conductivity_over_relaxation_time_1e18_per_ohm_m_s": {"300 K": [0.0055, 0.055, 0.55, 5.3], "600 K": [0.0038, 0.038, 0.38, 3.7], "900 K": [0.003, 0.03, 0.3, 2.9]}, "conductivity_over_relaxation_time_by_axis_1e18_per_ohm_m_s": {"a": {"300 K": [0.0053, 0.053, 0.53, 5.0], "600 K": [0.0036, 0.036, 0.36, 3.5], "900 K": [0.0028, 0.028, 0.28, 2.8]}, "c": {"300 K": [0.006, 0.06, 0.6, 5.7], "600 K": [0.0043, 0.043, 0.42, 4.2], "900 K": [0.0033, 0.033, 0.33, 3.3]}}, "fermi_level_below_the_valence_band_top_eV": {"300 K": [-0.19, -0.13, -0.07, -0.01], "600 K": [-0.44, -0.32, -0.2, -0.08], "900 K": [-0.7, -0.53, -0.35, -0.17]}, "conductivity_mass_in_electron_masses": {"300 K": [5.1, 5.1, 5.1, 5.3], "600 K": [7.3, 7.3, 7.4, 7.5], "900 K": [9.4, 9.4, 9.4, 9.6]}, "seebeck_mass_in_electron_masses": {"300 K": [15, 15, 15, 15], "600 K": [12, 12, 12, 12], "900 K": [9.0, 9.0, 9.0, 8.8]}, "highest_power_factor_over_relaxation_time_1e10_W_per_m_K2_s": {"300 K": 35, "600 K": 35, "900 K": 31}, "doping_at_that_power_factor_per_cm3": {"300 K": 1e+21, "600 K": 1e+21, "900 K": 1e+21}, "seebeck_coefficient_at_that_power_factor_microvolt_per_K": {"300 K": 257, "600 K": 307, "900 K": 323}, "gap_of_these_bands_eV": 7.26}, "structure": {"cell": {"a": 4.96, "c": 13.279}, "sites": [["Zn", "3a", 0, 0, 0], ["Ge", "3b", 0, 0, 0.5], ["F", "18f", 0.0226, 0.3869, 0.2451]], "relaxed_in": "r²SCAN", "starting_structure": "a calculated one, made by putting other elements into a structure from the Materials Project or the Crystallography Open Database and relaxing it with the learned potential PET-OMat"}, "ground_state": {"method": "r²SCAN", "program": "dft", "energy_above_hull_meV_per_atom": 0, "magnetic_order": "none"}, "notes_on_the_results": {"notes": ["The holes are so heavy that they may hop rather than move in bands, which the calculation assumes.", "The bands are r²SCAN's, corrected by a fit to HSE06's own levels at 57 k-points. Near the edges the fit misses a point that is left out of it by about 5 meV, on average.", "The bands have a gap of 7.26 eV, against a gap of 5.51 eV in r²SCAN with spin–orbit coupling.", "Within 0.3 eV of their top, the valence bands have maxima at the zone-boundary point k = (0, 0.5, 1) (3 valleys), at the zone-boundary point k = (0, 0.5, 1) (3 valleys, 0.04 eV lower) and at Γ (one valley, 0.04 eV lower). Here k is in the reciprocal axes of the conventional cell. Valleys with a barrier of under 15 meV between them count as one.", "The highest power factor is sought among the dopings of 10¹⁷ to 10²¹ per cm³ that give the coefficient the carriers' own sign, and leave the Fermi level within 0.5 eV of the gap. At 300, 600 and 900 K it is still rising at one of those limits."]}, "run_times": {"this_property": ["r²SCAN+SOC single point with band energies, 4 runs (8 atoms, 100 k-points): from 8 s (bands at 27 k-points) to 22 s (bands at 74 k-points) on 16 vCPUs (Intel Xeon), summing to 54 s.", "r²SCAN+SOC single point with band energies (8 atoms, 100 k-points, bands at 14 k-points): 15 s on 4 vCPUs (Intel Xeon).", "Gaussian-process model of a hybrid's correction to the bands, 3 runs: 2 s each on 4 vCPUs (AMD EPYC), summing to 6 s.", "HSE06+SOC single point with band energies, 2 runs (8 atoms, 4×4×4 k-mesh, light settings): 54 s (bands at 19 k-points) and 75 s (bands at 24 k-points) on 16 vCPUs (Intel Xeon).", "BoltzTraP2, band interpolation and Boltzmann transport (8 atoms, 11 bands, 276 irreducible k-points): 9 s on 4 vCPUs (AMD EPYC).", "BoltzTraP2, band interpolation and search for valleys (8 atoms, 11 bands, 276 irreducible k-points): 3 s on 4 vCPUs (AMD EPYC).", "Together these used 51 vCPU-minutes."]}}